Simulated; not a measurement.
{"property": "how strain changes a point defect's energies", "host": "bcc Nb", "formula": "Nb", "defect": "Au on a site of Nb", "symbol": "Au_Nb", "method": "Plane-wave PAW DFT, in a supercell of 128 sites with 6×6×6 k-points, Methfessel–Paxton smearing of 0.2 eV and the defect's own symmetry, at 0 K and without vibrations, dispersion or spin–orbit coupling. It started on that site and was rattled and relaxed, and no other site was searched. PBEsol relaxed the atoms to 0.005 eV/Å without strain, and to 0.01 at each strain of the series. r²SCAN and RPBE each moved the atoms again, without strain. Each method has its own lattice and elastic constants, and its cutoff's middle is 390 eV in PBEsol, 450 eV in r²SCAN and 390 eV in RPBE. Each relaxed cell was searched for lower electronic states of that symmetry. A strained one starts from the unstrained structure and magnetic order, so another form may come lower under strain. Dipoles come from the stress less the perfect supercell's, averaged over the defect's own symmetry.", "known_error": "On about 4×4×4 k-points the main method (PBEsol, or RPBE in Fe, Co and Ni) missed 63 measured volumes of solutes and vacancies in elemental metals by just over 25% of their mean size on average, with every clear sign right, which narrowly fails a mark that was set beforehand. It was worst in iron and for both vacancies that were checked, whose contractions came out about twice the measured ones. No compound was checked. The series' departures from straight lines depend on the k-mesh, and are unsure.", "definitions": "Strain and stress are positive in tension. The conventional cell's a lies along x and its b in the plane of x and y, and tensors are listed as xx, yy, zz, yz, xz and xy. The elastic dipole is minus the formation energy's slope in the strain, with the atoms' chemical potentials fixed. The relaxation volume is that energy's slope in the pressure, where 1 Å³ is 6.24 meV/GPa. It's the crystal's change of volume at a fixed number of sites. An atom's listed neighbours are only its nearest, and may leave out bonds that are over about a tenth longer. Under biaxial strain the crystal is a film on the named plane with a free face, and under uniaxial stress a bar along the named direction with free sides, both by linear elasticity.", "notes": ["PBEsol's C44 for niobium is about half the measured one."], "host_crystal": {"space_group": "Im-3m", "a_b_c_Å": {"PBEsol": [3.271, 3.271, 3.271], "r²SCAN": [3.303, 3.303, 3.303], "RPBE": [3.329, 3.329, 3.329]}, "volume_per_atom_Å3": {"PBEsol": 17.51, "r²SCAN": 18.02, "RPBE": 18.45}, "bulk_modulus_GPa": {"PBEsol": 182, "r²SCAN": 175, "RPBE": 163}, "elastic_constants_in_PBEsol_GPa": {"C11": 265, "C12": 141, "C44": 15}}, "structure_in_PBEsol": {"point_group_within_0.04_Å": "m-3m", "in_words": "One Au has 8 Nb at 2.88 Å, and lies on a site of Nb, which in the perfect crystal has 8 neighbours at a mean 2.83 Å.", "nearest_atoms_Å": ["Au 0.00 0.00 0.00", "Nb 1.66 1.66 -1.66", "Nb -1.66 -1.66 1.66", "Nb -1.66 -1.66 -1.66", "Nb -1.66 1.66 -1.66", "Nb 1.66 1.66 1.66", "Nb 1.66 -1.66 -1.66", "Nb 1.66 -1.66 1.66", "Nb -1.66 1.66 1.66"]}, "Bader_charges_and_volumes_in_PBEsol": "Au -1.47 e and 22.3 Å³", "elastic_dipole_eV": {"PBEsol": [-2.0, -2.0, -2.0, 0.0, 0.0, 0.0], "r²SCAN": [-2.2, -2.2, -2.2, 0.0, 0.0, 0.0], "RPBE": [-1.5, -1.5, -1.5, 0.0, 0.0, 0.0]}, "relaxation_volume_Å3": {"PBEsol": -1.7, "r²SCAN": -2.0, "RPBE": -1.5}, "slopes_of_the_formation_energy": {"meV_per_%_of_biaxial_strain": {"(1 1 0)": {"PBEsol": 10, "r²SCAN": 10, "RPBE": 8}}, "meV_per_%_of_strain_under_uniaxial_stress": {"[1 0 0]": {"PBEsol": 6, "r²SCAN": 7, "RPBE": 5}}}, "agreement_of_the_methods": "Each of the defect's volumes and slopes has 3 methods. Of the 2 that aren't close to zero, they agree on every sign, and their range is a median 24% of the largest size.", "series_in_PBEsol": {"hydrostatic_pressure": {"volume_change_%": [-1.5, 0.0, 1.5], "pressure_GPa": [2.82, 0.0, -2.65], "defect": {"change_in_formation_energy_meV": [-30, 0, 29], "mean_distance_from_Au_to_its_8_nearest_Nb_Å": [2.86, 2.875, 2.891]}}, "biaxial_strain_on_(1 1 0)": {"strain_%": [-2.0, -1.0, 0.0, 1.0, 2.0], "stress_GPa": [-2.98, -1.47, 0.0, 1.09, 1.8], "volume_change_per_unit_strain": 0.49, "defect": {"change_in_formation_energy_meV": [-2, -8, 0, 12, 56], "mean_distance_from_Au_to_its_8_nearest_Nb_Å": [2.862, 2.869, 2.875, 2.879, 2.882]}}, "uniaxial_stress_along_[1 0 0]": {"strain_%": [-1.0, 0.0, 1.0], "stress_GPa": [-1.64, 0.0, 1.69], "volume_change_per_unit_strain": 0.3, "defect": {"change_in_formation_energy_meV": [-7, 0, 5], "mean_distance_from_Au_to_its_8_nearest_Nb_Å": [2.872, 2.875, 2.878]}}}, "run_times": ["PBEsol relaxation, in the DFT code (128 atoms): 65 s on 32 vCPUs (AMD EPYC).", "PBEsol relaxation and search for lower states of the perfect supercell, in the DFT code (128 atoms): 96 s on 32 vCPUs (AMD EPYC).", "PBEsol relaxation and search for lower states, in the DFT code (128 atoms): 293 s on 32 vCPUs (AMD EPYC).", "PBEsol relaxations and searches for lower states under strain of the perfect supercell, in the DFT code, 3 runs (128 atoms): 195 to 1,196 s each on 32 vCPUs (AMD EPYC).", "PBEsol relaxations and searches for lower states under strain, in the DFT code, 3 runs (128 atoms): 661 to 3,187 s each on 32 vCPUs (AMD EPYC, Intel Xeon).", "r²SCAN relaxation and search for lower states of the perfect supercell, in the DFT code (128 atoms): 121 s on 32 vCPUs (AMD EPYC).", "r²SCAN relaxation and search for lower states, in the DFT code (128 atoms): 864 s on 32 vCPUs (Intel Xeon).", "RPBE relaxation and search for lower states of the perfect supercell, in the DFT code (128 atoms): 129 s on 32 vCPUs (AMD EPYC).", "RPBE relaxation and search for lower states, in the DFT code (128 atoms): 477 s on 32 vCPUs (Intel Xeon)."]}